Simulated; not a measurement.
{"formula": "Na2ZnSnO4", "space_group": "P2/m", "property": "electric field gradients and quadrupole couplings", "method": {"name": "r²SCAN", "program": "dft", "known_error": "In our tests on 74 crystals, 83 quadrupole couplings of various elements lay typically 10% from the measured ones, and within 25% four times in five, though small ones can be far off."}, "notes": ["The gradients are for atoms at rest. Vzz is the tensor's principal value of largest size. A coupling is the size of eQVzz/h, for the isotope's tabulated quadrupole moment Q (Stone, IAEA, INDC(NDS)-0833, 2021). A site's number counts its element's sites in the structure's order.", "Spin–orbit coupling is left out, which can move the gradients at and beside Sn. In our tests it moved some heavy elements' by next to nothing, and Bi's in Bi₂Se₃ by over half.", "The remaining notes are on the crystal's structure and ground state.", "The gap of an oxide of Zn, Cd, In or tetravalent Sn in r²SCAN is often half the real one."], "structure": {"cell": {"a": 5.413, "b": 3.136, "c": 5.677, "beta": 108.72}, "sites": [["Na", "1a", 0, 0, 0], ["Na", "1e", 0.5, 0.5, 0], ["Zn", "1f", 0, 0.5, 0.5], ["Sn", "1g", 0.5, 0, 0.5], ["O", "2m", 0.2464, 0, 0.7017], ["O", "2n", 0.2732, 0.5, 0.286]], "relaxed_in": "r²SCAN", "starting_structure": "a calculated one, made by putting other elements into a structure from the Materials Project or the Crystallography Open Database and relaxing it with the learned potential PET-OMat"}, "values": {"sites": {"Na1": {"Vzz_1e21_V_per_m2": -0.56, "asymmetry": 0.45, "Vzz_axis": "at 48° to its shortest bond (to O)", "isotope": "23Na", "quadrupole_coupling_size_MHz": 1.42, "highest_NQR_line_MHz": 0.732}, "Na2": {"Vzz_1e21_V_per_m2": -0.99, "asymmetry": 0.03, "Vzz_axis": "at 44° to its shortest bond (to O)", "isotope": "23Na", "quadrupole_coupling_size_MHz": 2.5, "highest_NQR_line_MHz": 1.25}, "Zn": {"Vzz_1e21_V_per_m2": 4.01, "asymmetry": 0.22, "isotope": "67Zn", "quadrupole_coupling_size_MHz": 11.8, "highest_NQR_line_MHz": 3.51}, "Sn": {"Vzz_1e21_V_per_m2": -10.6, "asymmetry": 0.61}, "O1": {"Vzz_1e21_V_per_m2": 5.25, "asymmetry": 0.27, "isotope": "17O", "quadrupole_coupling_size_MHz": 3.25, "highest_NQR_line_MHz": 0.961}, "O2": {"Vzz_1e21_V_per_m2": -4.44, "asymmetry": 0.79, "isotope": "17O", "quadrupole_coupling_size_MHz": 2.75, "highest_NQR_line_MHz": 0.752}}}, "ground_state": {"method": "r²SCAN", "program": "dft", "energy_above_hull_meV_per_atom": 32, "magnetic_order": "none"}, "run_times": {"this_property": ["r²SCAN single point with electric field gradients (8 atoms, 384 k-points): 6 s on 4 vCPUs (AMD EPYC)."]}}